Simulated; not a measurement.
{"formula": "Cr2GaC", "space_group": "R-3m", "property": "plasma frequency and Fermi velocity", "method": {"name": "r²SCAN", "program": "The DFT code and BoltzTraP2 26.3.1", "known_error": "In our tests on 28 metals, its plasma frequencies missed the measured ones by 13% in the median and were mostly too high, most of all in the magnets Fe and FeSn, at 1.7 and 2.6 times the measured."}, "notes": ["BoltzTraP2 interpolated the bands from 240 irreducible k-points. The sums over the Fermi surface are at 300 K, without spin–orbit coupling. The plasma frequency is Drude's, unscreened. All electrons are taken to have one mean free path λ, which isn't calculated. Correlations that make electrons heavier are left out.", "These are the figures of the magnetic order that is given, and can change much with that order.", "The remaining notes are on the crystal's structure and ground state.", "r²SCAN puts the magnetic metals Cr, Fe and Co too low in energy beside many of their compounds, so one that has been made can seem unstable, most of all where that element is among its competing phases.", "r²SCAN can give a metal moments that are too large, or that the real one lacks, and can choose the wrong order."], "caution": "The crystal's structure or ground state is in some doubt; see the notes after the results.", "structure": {"cell": {"a": 2.957, "c": 18.862}, "sites": [["Cr", "6c", 0, 0, 0.2223], ["Ga", "3a", 0, 0, 0], ["C", "3b", 0, 0, 0.5]], "relaxed_in": "r²SCAN", "starting_structure": "a calculated one from the Alexandria database"}, "values": {"plasma_frequency_eV": 2.39, "rms_fermi_velocity_1e5_m_per_s": 2.44, "resistivity_times_mean_free_path_1e-16_ohm_m2": 24.2, "lowest_plasma_frequency_eV": 1.47, "highest_plasma_frequency_eV": 2.74, "resistivity_times_mean_free_path_along_best_axis_1e-16_ohm_m2": 19.4, "resistivity_times_mean_free_path_along_worst_axis_1e-16_ohm_m2": 47.6}, "ground_state": {"method": "r²SCAN", "program": "dft", "energy_above_hull_meV_per_atom": 21, "magnetic_order": "antiferromagnetic"}, "notes_on_the_results": {"notes": ["The plasma frequency is 2.74 eV in the ab plane and 1.47 along c, with a root mean square of 2.39. On their own k-mesh, these sums have 0.44 states per eV and atom at the Fermi level.", "The resistivity times λ is 19.4 × 10⁻¹⁶ Ω m² in the ab plane and 47.6 along c, with a harmonic mean of 24.2.", "The remaining notes are on the crystal's structure and ground state.", "The crystal lies 21 meV per atom above another structure of this formula, one from the Materials Project in space group P6_3/mmc."]}, "run_times": {"this_property": ["r²SCAN single point with band energies, 3 runs (8 atoms, 1,323 k-points, spin-polarised): from 10 s (bands at 111 k-points) to 18 s (bands at 240 k-points) on 16 vCPUs (AMD EPYC), summing to 43 s.", "BoltzTraP2, band interpolation and Boltzmann transport, 2 runs (8 atoms, 10 bands): 5 s (111 irreducible k-points) and 6 s (240 irreducible k-points) on 4 vCPUs (AMD EPYC).", "Together these used 12 vCPU-minutes."]}}